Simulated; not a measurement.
{"formula": "Cr7C3", "space_group": "Pnma", "property": "plasma frequency and Fermi velocity", "method": {"name": "r²SCAN", "program": "The DFT code and BoltzTraP2 26.3.1", "known_error": "In our tests on 28 metals, its plasma frequencies missed the measured ones by 13% in the median and were mostly too high, most of all in the magnets Fe and FeSn, at 1.7 and 2.6 times the measured."}, "notes": ["The sums over the Fermi surface are at 300 K, without spin–orbit coupling. The plasma frequency is Drude's, unscreened. All electrons are taken to have one mean free path λ, which isn't calculated. Correlations that make electrons heavier are left out.", "These are the figures of the magnetic order that is given, and can change much with that order.", "The remaining notes are on the crystal's structure and ground state.", "r²SCAN puts the magnetic metals Cr, Fe and Co too low in energy beside many of their compounds, so one that has been made can seem unstable, most of all where that element is among its competing phases.", "r²SCAN can give a metal moments that are too large, or that the real one lacks, and can choose the wrong order."], "caution": "Some of these results are doubtful; see the notes after them.", "values": {"plasma_frequency_eV": 1.24, "rms_fermi_velocity_1e5_m_per_s": 0.92, "resistivity_times_mean_free_path_1e-16_ohm_m2": 31.3, "lowest_plasma_frequency_eV": 0.99, "highest_plasma_frequency_eV": 1.62, "resistivity_times_mean_free_path_along_best_axis_1e-16_ohm_m2": 19.2, "resistivity_times_mean_free_path_along_worst_axis_1e-16_ohm_m2": 46.4}, "structure": {"cell": {"a": 4.514, "b": 6.964, "c": 11.966}, "sites": [["Cr", "4c", 0.0522, 0.25, 0.1233], ["Cr", "4c", 0.2567, 0.25, 0.7029], ["Cr", "4c", 0.2678, 0.25, 0.9159], ["Cr", "8d", 0.0534, 0.0649, 0.3107], ["Cr", "8d", 0.251, 0.0646, 0.5189], ["C", "4c", 0.465, 0.25, 0.0629], ["C", "8d", 0.0374, 0.0328, 0.8476]], "relaxed_in": "r²SCAN", "starting_structure": "a measured one from the Crystallography Open Database"}, "ground_state": {"method": "r²SCAN", "program": "dft", "energy_above_hull_meV_per_atom": 76, "magnetic_order": "antiferromagnetic"}, "notes_on_the_results": {"notes": ["The plasma frequency is 1.62 eV along a, 1.01 along c and 0.99 along b, with a root mean square of 1.24. On their own k-mesh, these sums have 0.66 states per eV and atom at the Fermi level.", "The resistivity times λ is 19.2 × 10⁻¹⁶ Ω m² along a, 44.9 along c and 46.4 along b, with a harmonic mean of 31.3.", "A check of the slopes at some points suggests that the interpolation makes the plasma frequency about 3% too low.", "The remaining notes are on the crystal's structure and ground state.", "In its magnetic order, a distortion shifts atoms by up to 0.02 Å, which is averaged out in the structure that is given."]}, "run_times": {"this_property": ["r²SCAN single point with band energies, 33 runs (80 atoms, 112 k-points, spin-polarised): from 24 min (bands at 104 k-points) to 36 min (bands at 119 k-points) on 16 vCPUs (AMD EPYC), summing to 17 h.", "BoltzTraP2, band interpolation and Boltzmann transport, 5 runs (80 atoms): from 8 s (72 bands, 213 irreducible k-points) to 27 s (74 bands, 1,566 irreducible k-points) on 4 vCPUs, summing to 66 s.", "Together these used 275 vCPU-hours."]}}